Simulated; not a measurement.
{"formula": "Co4Ni15Pd", "space_group": "P4/mmm", "property": "magnetic ground state among collinear orders", "method": {"name": "r²SCAN", "program": "dft", "known_error": "On metals of V to Ni other than oxides and halides in our tests, it told rightly whether a magnet has a net moment or is an antiferromagnet in 82 of 96, made strong magnets' net moments 14% too large on average, and gave moments to 13 of 22 that have no magnetic order. Its competing phases and elements may have used any of our builds. Put on one zero, their energies agreed within 0.13 meV per atom in nine of ten, but about one magnetic run in fifty ended in another state."}, "notes": ["The moments are spins alone, and a site's is that within a sphere whose radius is about 0.4 of its atom's shortest bond.", "A label such as Co1 counts that element's sites, in the structure's order.", "Moments that are too large can reverse the polarisation's sign, as they do in iron.", "r²SCAN puts the magnetic metals Cr, Fe and Co too low in energy beside many of their compounds, so one that has been made can seem unstable, most of all where that element is among its competing phases.", "In our tests r²SCAN made most magnetic metals' net moments too large, a few by over half. A weak moment can be several times too large, and even a large one may not be real."], "caution": "Some of these results are doubtful; see the notes after them.", "structure": {"cell": {"a": 3.554, "c": 17.192}, "sites": [["Co", "2g", 0, 0, 0.2042], ["Co", "2g", 0, 0, 0.402], ["Ni", "1c", 0.5, 0.5, 0], ["Ni", "2e", 0, 0.5, 0.5], ["Ni", "2h", 0.5, 0.5, 0.2048], ["Ni", "2h", 0.5, 0.5, 0.4016], ["Ni", "4i", 0, 0.5, 0.1078], ["Ni", "4i", 0, 0.5, 0.3032], ["Pd", "1a", 0, 0, 0]], "relaxed_in": "r²SCAN", "starting_structure": "a calculated one from the Alexandria database"}, "values": {"magnetic_order": "ferromagnetic", "kind_of_order_is_decided_in_this_method": true, "net_moment_μB_per_formula_unit": 19.33, "magnetisation_T": 1.04, "site_moments_μB": {"Co1": 2.08, "Co2": 2.06, "Ni1": 0.83, "Ni2": 0.85, "Ni3": 0.78, "Ni4": 0.72, "Ni5": 0.85, "Ni6": 0.84, "Pd": 0.24}, "spin_polarisation_at_fermi_level_percent": -73, "list_of_orders": [{"order": "parallel spins", "energy_meV_per_magnetic_atom": 0}, {"order": "spins opposed in none of the Co1–Ni5 pairs at 2.43 Å, none of the Co2–Ni2 pairs at 2.45 Å, none of the Ni4–Ni6 pairs at 2.45 Å, none of the Ni3–Ni6 pairs at 2.45 Å and all of the Ni5–Ni5 pairs at 3.71 Å (0.8 μB on only 93% of the Ni)", "energy_meV_per_magnetic_atom": 8.7}, {"order": "spins opposed in none of the Co1–Ni5 pairs at 2.43 Å, none of the Co2–Ni2 pairs at 2.45 Å, all of the Ni4–Ni6 pairs at 2.45 Å, none of the Ni3–Ni6 pairs at 2.45 Å and none of the Ni5–Ni5 pairs at 3.71 Å", "energy_meV_per_magnetic_atom": 39}, {"order": "spins opposed in all of the Co1–Ni5 pairs at 2.43 Å, none of the Co2–Ni2 pairs at 2.45 Å, none of the Ni4–Ni6 pairs at 2.45 Å, none of the Ni3–Ni6 pairs at 2.45 Å and none of the Ni5–Ni5 pairs at 3.71 Å (0.4 to 0.8 μB on Ni)", "energy_meV_per_magnetic_atom": 76}]}, "ground_state": {"method": "r²SCAN", "program": "dft", "energy_above_hull_meV_per_atom": 29}, "notes_on_the_results": {"notes": ["By their coarse meshes of k-points, the list's energies can be several meV off.", "The polarisation is averaged over about 0.1 eV, and is negative since it favours the minority spin.", "This is the lowest state found from 57 collinear starts. The list's distances and energies, per Co or Ni atom, are from rougher runs with fewer k-points, on the structure relaxed from parallel spins. With the two compared states relaxed and with the full k-points, the best other state lies 9.2 meV per Co or Ni atom higher. The list leaves out further states, from +46 up."]}}